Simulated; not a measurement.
{"property": "capture of carriers at a defect's level", "host": "β-Ga₂O₃", "formula": "Ga2O3", "space_group": "C2/m", "defect": "C on a site of O next to Ca on a site of Ga", "symbol": "C_O–Ca_Ga", "level": "(+2/+1)", "lies_on": "site 1 of O's 3 kinds (3 Ga at a mean 1.91 Å in the crystal) and site 2 of Ga's 2 kinds (6 O at a mean 2.00 Å in the crystal)", "method": "Every value is calculated by DFT, and not measured, in our plane-wave PAW DFT code. Each is under its method's name: the screened hybrid HSE06; DD-r²SCAN, which is r²SCAN with a share of 1/ε∞ = 0.265 of unscreened exact exchange; the middle-range hybrid HISS; or plain r²SCAN, whose gap is too narrow. The cell has 170 sites, on r²SCAN's lattice, with one mean-value k-point and smooth cutoffs centred on 510 eV (HSE06 and HISS) and 540 eV (DD-r²SCAN and r²SCAN). Each charge's start came from a search of many sites, shapes and spins in r²SCAN and HSE06, on an earlier build. HSE06 relaxed those starts. To find two states that a downhill path joins, one charge's structure is then given the other charge and relaxed. Each method relaxed both states at those spins, and followed each along the line through the minima, with closed shells kept unpolarised. Lower electronic states were searched for at both minima's structures, and not at the other points. The points take a looser SCF tolerance than the default, which moved a test's energy by under 0.2 meV. Where the carrier leaves its orbital on the defect, the difference of the two curves is extended as a straight line. Levels have Kumagai and Oba's correction (Phys. Rev. B 89, 195205), and count from that method's own band edges. The ions beyond the cell are added, as a second vibration that a point charge displaces, to the relaxation energies, Huang–Rhys factors, light, barriers and cross-sections. Cross-sections follow Alkauskas, Yan and Van de Walle (Phys. Rev. B 90, 075202), on each method's anharmonic curves. All take HSE06's electron–phonon coupling with the bands within 26 meV of the edge, uncorrected for the cell's charge, and a point charge's Sommerfeld factor at HSE06's harmonic mean mass. That analysis is by our own code. There is no spin–orbit coupling, dispersion term, vibrational entropy or narrowing of the gap by vibrations.", "lab_check": {"result": "This kind missed most of the marks that were set before it was compared with measurements. Only its levels passed. The figures are HSE06's, mostly for Si, Ge and GaN, and no gate oxide or silicon nitride was checked.", "levels": "Passed in HSE06 and DD-r²SCAN, and missed in the other two. 55 of 57 were found, and missed by 0.13 eV on average (10% of the gap), and by up to 0.67. DD-r²SCAN's missed by 0.13, HISS's by 0.18 and r²SCAN's by 0.28. Differences within a host missed by 0.14 eV, which is 90% of their mean size, though those over 0.2 eV had the right sign in 93% of pairs. The only three in oxides (Ga₂O₃ and ZnO) were all about 0.4 eV too shallow (34 to 71% of their depth). HSE06's gaps of GaN and AlN are 8% too narrow, and the other hybrids' 5 to 16% too wide. Oxides' gaps may be further off.", "relaxation_energies": "Missed. 20 were too large by 0.17 eV on average (53% of the measured mean), as an offset and not a factor, and the other hybrids' were larger still. In GaN about 0.07 eV of that comes from how the measured ones are defined. Changes within a host were good to 28%, and those over 0.1 eV had the right sign in 96% of pairs. Ten phonon energies were 37% too low, largely as they leave out the ions beyond the cell.", "light": "Missed. All 16 energies were too low, by 0.45 eV on average (17%; DD-r²SCAN's missed by 12% and HISS's by 11%) and by up to 1.3 in ZnO, though changes over 0.2 eV within a host all had the right sign. Ten widths in GaN were within 11% on average, but their order was unreliable.", "cross_sections": "Missed badly. 30 of 44 got a value. The 16 that release under three times their relaxation energy were off by a median factor of 10, and by up to 10⁵. The other 14 were off by a median factor of about 6,000, and by up to 10¹⁰ or more, nearly all too low, as were all 7 at attractive centres.", "barriers": "Missed. The cross-sections' own had a value for only 11, which missed by 0.02 eV on average, or as much as their size. Of the 16 classical barriers on the curves, 8 were under 0.1 eV, and the rest were 0.12 to 2.3 eV. So a high barrier or a small cross-section here doesn't show that the real capture is slow."}, "known_error": "A random sample, of 69 levels of 25 defects, was repeated in HSE06 in a cell about twice as large, at one k-point. In gaps over 2 eV the levels moved by 0.3% of the gap on average, the relaxation energies by 1.5% of their mean and the barriers by 5% of theirs. In narrower gaps those were 1.3%, 7% and 27%, the last mostly in a few cases. Cross-sections typically moved under twofold, but at worst by over 10⁵ (in Ge). By the later, fuller set of those repeats, about one in nine distances between the minima, and one in seven Huang–Rhys factors, moved by 10% or more. Searching 26 crossings in all coordinates changed their barriers by about 20% of their mean, and lowered 5 by over 0.1 eV. In a small cell, VASP's HSE06 repeated 172 sums of the two relaxation energies to 0.3% of their mean in the wider gaps, and to 0.5% in the narrower. In one more it ended in another electronic state, and was 55% higher. A barrier that rests on an extended curve is rough. Searching 61 defects again, with three times the random moves, found a lower state at 7 of their 183 stable charges (4%).", "definitions": "Q is the mass-weighted distance along the straight line from the higher charge's minimum (x = 0) to the lower's (x = 1). A charge's relaxation energy is its energy at the other's structure above its own minimum. Its phonon energy is from the cell's curvature along Q about that minimum, and its Huang–Rhys factor counts the phonons in its relaxation. A barrier on the curves is the least classical energy at which the two states meet, with the carrier at its band's edge. Tunnelling or a crossing off the line can make a real activation energy far lower, and a repulsive centre's field adds to it. Marcus's is (released − λ)²/4λ, for the mean relaxation energy λ, where the two are within twofold. A capture is inverted if it releases more than the final charge's relaxation energy. Light's energies are vertical ones, between the level and that band's edge. They're given where they lie in the gap and both charges keep the carrier on the defect, and don't show that it glows. A width is at half height, for a Gaussian. It takes one vibration along the line for all those in the cell, and so is narrower than they would give wherever soft and stiff ones both take part. A cross-section is for direct capture by many phonons alone, into one final structure, and is the coefficient over √(3kT/m), with the density-of-states mass. It leaves out capture through excited or hydrogen-like states, other vibrations, Auger capture and light, so a real one can be far larger. The carrier is taken to be in its band, though many oxides trap holes by themselves. A host's atom between the sites, with an empty site beside it, has sometimes just swung aside by about 1 Å, with its bonds whole. A small v is a vacancy.", "notes_with_values_in_HSE06_unless_they_name_another_method": ["In this host HSE06 traps a hole with no defect, about 0.24 eV from its band's edge. So a defect binds one only by as much as its level is deeper than that.", "Some of these results are doubtful; see the notes after them."], "band_gap_eV": {"HSE06": 4.21, "DD-r²SCAN": 5.54, "HISS": 5.39, "r²SCAN": 3.02}, "level_above_valence_band_eV": {"HSE06": 1.85, "DD-r²SCAN": 2.62, "HISS": 2.49, "r²SCAN": 1.03}, "distance_between_the_minima_u½Å": {"HSE06": 3.29, "DD-r²SCAN": 3.28, "HISS": 3.33, "r²SCAN": 3.16}, "longest_move_of_an_atom_Å": {"HSE06": 0.2, "DD-r²SCAN": 0.22, "HISS": 0.23, "r²SCAN": 0.19}, "part_of_each_relaxation_energy_from_ions_beyond_the_cell_eV": 0.3, "states": [{"charge": 2, "net_spin_μB": 1, "structure_in_HSE06": "One Ca lies on a 6-fold site of Ga, with 5 O at 2.13 to 2.31 Å. One C lies between the sites, with 1 O at 1.20 Å and 1 Ga at 2.16 Å. A 3-fold site of O is empty, 1.87 Å from the Ca and 1.05 Å from the C. Those two atoms are 2.82 Å apart. Of the host's other atoms, these have drawn apart: Ga–O from 1.94 to 2.53 Å and Ga–O from 1.94 to 3.04 Å.", "relaxation_energy_eV": {"HSE06": 1.34, "DD-r²SCAN": 1.46, "HISS": 1.52, "r²SCAN": 1.17}, "phonon_energy_meV": {"HSE06": 27, "DD-r²SCAN": 28, "HISS": 29, "r²SCAN": 27}, "Huang_Rhys_factor": {"HSE06": 42.0, "DD-r²SCAN": 45.0, "HISS": 47.0, "r²SCAN": 36.0}}, {"charge": 1, "net_spin_μB": 0, "structure_in_HSE06": "One O lies between the sites, with 1 C at 1.27 Å and 2 Ga at 2.01 to 2.47 Å. One Ca lies on a 6-fold site of Ga, with 5 O at 2.14 to 2.30 Å and 1 C at 2.72 Å. One C lies 0.93 Å from a 3-fold site of O, with 1 O at 1.27 Å and 2 Ga at 2.02 to 2.12 Å. A 3-fold site of O is empty, 1.04 Å from the O, 4.69 Å from the Ca and 2.22 Å from the C.", "relaxation_energy_eV": {"HSE06": 1.55, "DD-r²SCAN": 1.66, "HISS": 1.72, "r²SCAN": 1.42}, "phonon_energy_meV": {"HSE06": 35, "DD-r²SCAN": 36, "HISS": 37, "r²SCAN": 34}, "Huang_Rhys_factor": {"HSE06": 40.0, "DD-r²SCAN": 41.0, "HISS": 42.0, "r²SCAN": 37.0}}], "electron_capture": {"reaction": "C_O–Ca_Ga(+2) + e⁻ → C_O–Ca_Ga(+1)", "centre": "attractive", "energy_released_eV": {"HSE06": 2.36, "DD-r²SCAN": 2.92, "HISS": 2.91, "r²SCAN": 1.99}, "barrier_rests_on_an_extended_curve_in": "DD-r²SCAN", "barrier_on_the_curves_eV": {"r²SCAN": 0.06}, "Marcus's_barrier_eV": {"HSE06": 0.14, "DD-r²SCAN": 0.3, "HISS": 0.26, "r²SCAN": 0.09}, "emitted_light_eV": {"HSE06": 0.81, "DD-r²SCAN": 1.26, "HISS": 1.19, "r²SCAN": 0.57}, "its_width_at_0_K_eV": {"HSE06": 0.58, "DD-r²SCAN": 0.6, "HISS": 0.6}, "absorbed_light_that_frees_the_carrier_eV": {"HSE06": 3.7, "DD-r²SCAN": 4.38, "HISS": 4.43}, "doubts_on_the_cross_section": "An attractive centre often captures much faster through its hydrogen-like states.", "direct_multiphonon_cross_section_at_300_K_cm²": {"HSE06": 7.6e-16, "DD-r²SCAN": 1.9e-17, "HISS": 4.7e-17, "r²SCAN": 2.8e-15}, "its_range_among_the_hybrids_in_decades": 1.6, "in_HSE06": {"coupling_eV_per_u½Å": 0.0085, "coupling_taken_at": "C_O–Ca_Ga(+1)", "Sommerfeld_factor_at_300_K": 15.0, "coefficient_at_300_K_cm³_per_s": 1.7e-08, "cross_section_cm²": {"150 K": 5.4e-16, "450 K": 1e-15}, "its_activation_energy_near_300_K_eV": 0.02}}, "hole_capture": {"reaction": "C_O–Ca_Ga(+1) + h⁺ → C_O–Ca_Ga(+2)", "centre": "repulsive", "energy_released_eV": {"HSE06": 1.85, "DD-r²SCAN": 2.62, "HISS": 2.49, "r²SCAN": 1.03}, "barrier_on_the_curves_eV": {"HSE06": 0.06, "r²SCAN": 0.01}, "Marcus's_barrier_eV": {"HSE06": 0.03, "DD-r²SCAN": 0.18, "HISS": 0.12, "r²SCAN": 0.01}, "emitted_light_eV": {"HSE06": 0.5, "DD-r²SCAN": 1.17, "HISS": 0.97}, "its_width_at_0_K_eV": {"DD-r²SCAN": 0.56, "HISS": 0.57}, "absorbed_light_that_frees_the_carrier_eV": {"HSE06": 3.4, "DD-r²SCAN": 4.28, "HISS": 4.2, "r²SCAN": 2.45}, "doubts_on_the_cross_section": "With the coupling at C_O–Ca_Ga(+1) instead, HSE06 gives 2.6e-22 cm². A point charge overstates the repulsion of so heavy or weakly screened a carrier.", "direct_multiphonon_cross_section_at_300_K_cm²": {"HSE06": 3.7e-21, "DD-r²SCAN": 9.7e-24, "HISS": 1.2e-22, "r²SCAN": 1.5e-20}, "its_range_among_the_hybrids_in_decades": 2.6, "in_HSE06": {"coupling_eV_per_u½Å": 0.0052, "coupling_taken_at": "C_O–Ca_Ga(+2)", "Sommerfeld_factor_at_300_K": 1.4e-05, "coefficient_at_300_K_cm³_per_s": 2.2e-14, "cross_section_cm²": {"150 K": 8.8e-23, "450 K": 2.4e-20}, "its_activation_energy_near_300_K_eV": 0.13}}, "agreement_between_methods": {"the_level_lies": {"in the gap's lower half": "HSE06, DD-r²SCAN, HISS and r²SCAN"}, "the_lower_barrier_on_the_curves_is": {"neither, within 0.05 eV or both too high": "HSE06 and HISS", "the electron's": "DD-r²SCAN", "the hole's": "r²SCAN"}, "the_electron's_capture_is": {"inverted": "HSE06, DD-r²SCAN, HISS and r²SCAN"}, "the_hole's_capture_is": {"inverted": "HSE06, DD-r²SCAN and HISS", "not inverted": "r²SCAN"}, "range_of_λ_among_the_hybrids_as_percent_of_its_mean": 11}, "atoms_in_HSE06": {"orbital_that_takes_the_carrier": "By Löwdin's projections at x = 0.5 and one k-point, which can make like atoms differ, it has 43% on C1 (mostly p), 14% on O1 (mostly p), 8% on Ga1 (mostly p) and 7% on Ga2 (mostly p), and 1% on the half of the atoms that is furthest from the defect.", "bonds_and_near_distances_that_change_most_Å_from_+2_to_+1": ["Ga2–C1 2.474 → 2.121", "Ga3–O1 2.201 → 2.006", "Ga1–C1 2.156 → 2.022", "Ga2–O8 1.898 → 1.973", "O1–C1 1.197 → 1.268", "Ga2–O7 1.947 → 2.004"], "columns": "atom | place at x = 0, in Å from the defect's middle | move to x = 1, in Å | moments at x = 0 and 1, in μB | Bader charges likewise", "nearest_atoms": ["Ca1 | -0.49 1.20 0.85 | 0.01 -0.02 0.02 | 0.02 0.00 | 1.59 1.58", "C1 | 0.61 -0.92 -0.65 | -0.15 -0.03 0.12 | 0.43 0.00 | 0.59 0.16", "O1 | 1.70 -1.36 -0.87 | -0.04 0.08 0.05 | 0.17 0.00 | -1.27 -1.26", "O2 | -2.61 1.21 0.55 | 0.01 -0.01 -0.01 | 0.00 0.00 | -1.36 -1.37", "Ga1 | -0.63 -0.30 -2.31 | 0.06 -0.01 0.16 | 0.10 0.00 | 1.87 1.79", "O3 | 0.04 2.97 -0.32 | -0.02 -0.01 0.00 | 0.00 0.00 | -1.36 -1.36", "O4 | 1.58 1.15 1.71 | 0.01 0.02 0.01 | 0.00 0.00 | -1.37 -1.37", "Ga2 | -0.58 -1.99 1.24 | 0.11 0.09 -0.12 | 0.06 0.00 | 1.98 1.92", "O5 | -0.60 2.87 2.41 | 0.00 0.00 0.00 | 0.00 0.00 | -1.35 -1.35", "O6 | -0.62 -0.47 2.43 | 0.02 0.01 0.04 | 0.01 0.00 | -1.35 -1.36", "O7 | -0.16 -3.31 -0.13 | 0.03 -0.08 -0.05 | 0.02 0.00 | -1.32 -1.33", "Ga3 | 2.94 -1.81 0.89 | -0.09 0.02 -0.18 | 0.02 0.00 | 1.97 1.97", "O8 | -0.66 -3.42 2.48 | 0.03 0.04 -0.06 | 0.00 0.00 | -1.35 -1.35"]}, "curves_in_HSE06": {"columns": "x | Q in u½Å | the cell's energy in eV above its own minimum, of C_O–Ca_Ga(+2) | of C_O–Ca_Ga(+1). Brackets mark a point that the curve leaves out, as one charge's electrons are changing their state there or before it, and a dash one that wasn't obtained.", "points": ["-1.80 | -5.91 | 2.566 | –", "-1.28 | -4.21 | 1.378 | (4.291)", "-0.81 | -2.67 | 0.582 | (3.324)", "-0.38 | -1.23 | 0.130 | 2.195", "0.00 | 0.00 | 0.000 | 1.253", "0.25 | 0.82 | 0.061 | 0.741", "0.50 | 1.64 | 0.250 | 0.346", "0.75 | 2.46 | 0.576 | 0.091", "1.00 | 3.29 | 1.047 | 0.000", "1.31 | 4.32 | 1.852 | 0.162", "1.60 | 5.25 | (2.739) | 0.625", "1.87 | 6.15 | – | 1.428", "2.14 | 7.04 | – | 2.635"]}, "host_crystal": {"primitive_cell_Å": ["0.0000 3.0398 0.0000", "-1.3888 0.0000 5.6410", "6.1283 -1.5199 0.0022"], "supercell_matrix": [[-2, -2, -1], [-4, 1, 0], [1, -1, -2]], "nearest_image_Å": 12.6, "means_over_directions_in_r²SCAN": {"optical_permittivity": 3.78, "static_permittivity": 11.0, "mean_longitudinal_optical_phonon_meV": 80}, "masses_of_one_band_and_valley_in_HSE06": {"electron": {"density_of_states": 0.27, "harmonic_mean": 0.27}, "hole": {"density_of_states": 3.7, "harmonic_mean": 3.6}}}, "notes_on_the_results": {"notes_with_values_in_HSE06_unless_they_name_another_method": ["This C_O–Ca_Ga(+2) lies 0.58 eV above the lowest that was found at that charge, and so is metastable. The level between the two charges' lowest states is at 2.43 eV from the valence band's edge.", "In C_O–Ca_Ga(+2), C has left its site.", "C_O–Ca_Ga(+2) is never the lowest charge (a negative U), by at least 0.06 eV: +3 and +1 are equal at 2.49 eV from the valence band's edge, though their lowest states and its own aren't all on one kind of site."]}, "run_times": ["HSE06 relaxation and search for lower electronic states in our DFT code, 4 runs (170 atoms): 28 to 37 s each on one H100.", "HSE06 in our DFT code: both charges' relaxations, the points of both curves, and the searches for lower electronic states (170 atoms): 226 s on one H100.", "HSE06 relaxation of the perfect supercell, and band edges in the primitive cell, in our DFT code (170 atoms): 19 s on one H200.", "HSE06 electron–phonon couplings with the band edges in our DFT code (170 atoms): 172 s on one H100.", "DD-r²SCAN in our DFT code: both charges' relaxations, the points of both curves, and the searches for lower electronic states (170 atoms): 344 s on one H100.", "DD-r²SCAN relaxation of the perfect supercell, and band edges in the primitive cell, in our DFT code (170 atoms): 17 s on one H200.", "HISS in our DFT code: both charges' relaxations, the points of both curves, and the searches for lower electronic states (170 atoms): 324 s on one H100.", "HISS relaxation of the perfect supercell, and band edges in the primitive cell, in our DFT code (170 atoms): 51 s on one H200.", "r²SCAN in our DFT code: both charges' relaxations, the points of both curves, and the searches for lower electronic states (170 atoms): 1,058 s on 32 vCPUs (Intel Xeon 6975P-C).", "r²SCAN relaxation of the perfect supercell, and band edges in the primitive cell, in our DFT code (170 atoms): 20 s on 32 vCPUs (AMD EPYC)."]}